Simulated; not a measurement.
{"formula": "Sr6PdZn5", "space_group": "Cmmm", "property": "orbital make-up of the electronic states", "method": {"name": "r²SCAN, with Löwdin's projections of the states", "program": "our DFT code", "known_error": "In our tests on 61 crystals, our DFT code and VASP agreed within 0.05 eV on a centre and 1 point on a share nine times in ten, but another choice of orbitals often changes a share by 10 to 60% of itself, and typically moves a centre by 0.1 eV, or by 0.3 for an early metal's d and 0.7 for a metal's p."}, "notes": ["Our DFT code projects the states on free atoms' orbitals, made orthogonal by Löwdin's method, and our own script averages over energy, so counts and shares are approximate.", "A shell's centre is the mean energy of the middle 80% of its filled states, over all its element's atoms, and its marks are the means around their 10% and 90% points. Its count includes its share of the bonds, so a formally empty shell has one too.", "In our tests against measurement (in arXiv:1505.05245 and arXiv:2007.11150), r²SCAN put the d states of Zn and Cd 1.6 to 3.2 eV too high.", "Energies are from the Fermi level, and states are counted down to −12 eV, or −17 for Zn 3d. A shell may have gaps between its marks, so its centre is a mean and needn't be a level. Weight in a distant band can pull a mark far out, and the centre too.", "Densities of states are of both spins, and are converged to about 5%, except beside narrow peaks and in dips. Those at the Fermi level are averaged over about 0.1 eV, so beside a steep edge they take in its tail.", "The rest of the states lies in shells that aren't named, such as most elements' outer s, or in no orbital, as between the atoms. Most metals' empty p shells aren't projected on, so their neighbours' counts and shares take in part of that weight.", "The empty d shell of Sr is projected on for the shares, and not for the counts.", "The d shell of Sr is wide enough to take in part of the neighbours' states, so its weight at the Fermi level can be too high."], "structure": {"cell": {"a": 5.446, "b": 16.339, "c": 7.694}, "sites": [["Sr", "4k", 0, 0, 0.2418], ["Sr", "8n", 0, 0.3369, 0.2467], ["Pd", "2b", 0.5, 0, 0], ["Zn", "2c", 0.5, 0, 0.5], ["Zn", "4i", 0, 0.1745, 0], ["Zn", "4j", 0, 0.1665, 0.5]], "relaxed_in": "r²SCAN", "starting_structure": "a guess, made by putting other elements into a known structure and scaling its cell"}, "values": {"filled_shells": {"Pd 4d": {"electrons_per_atom": 9.7, "centre_eV": -2.41, "lower_mark_eV": -2.5, "upper_mark_eV": -2.2}, "Zn 3d": {"electrons_per_atom": 10.0, "centre_eV": -7.22, "lower_mark_eV": -7.3, "upper_mark_eV": -7.1}}, "states_at_the_fermi_level_per_eV_per_atom": 0.73, "mean_states_per_eV_per_atom_in_ranges_from_the_fermi_level": {"−1.5 to 0 eV": 0.52, "−0.3 to 0 eV": 0.81, "0 to 0.3 eV": 0.66, "0 to 1.5 eV": 0.56}, "shares_at_the_fermi_level_percent": {"Sr 4d": 59, "Pd 4d": 2, "the rest": 39}, "states_at_the_fermi_level_per_eV_per_atom_of_its_element": {"Sr 4d": 0.86, "Pd 4d": 0.17, "Zn 3d": 0.006}}, "ground_state": {"method": "r²SCAN", "program": "our DFT code", "energy_above_hull_meV_per_atom": 78, "magnetic_order": "none"}, "notes_on_the_results": {"notes": ["Within 1.5 eV of the Fermi level the density of states, per eV and atom and averaged over about 0.1 eV, is highest (0.86) at −0.25 eV. It stays above half of that from −0.83 to +1.43 eV. Within 1.5 eV of the Fermi level it is lowest (0.18) at the lower end of that range.", "The remaining notes are on the crystal's structure and ground state.", "The crystal's relaxation began in space group P2/m with 12 atoms in the primitive cell, and ended within 0.03 Å of the higher symmetry of space group Cmmm."]}, "run_times": {"this_property": ["Our DFT code, r²SCAN single point with density of states, 2 runs (12 atoms, 175 k-points, 936-point k-mesh for the density of states): 52 to 54 s each on 16 vCPUs (AMD EPYC).", "Of these, the runs added for the analysis of the shells (methods run: r²SCAN) used 14 vCPU-minutes.", "Of these, the runs added for the analysis of the Fermi level (methods run: r²SCAN) used 14 vCPU-minutes.", "A calculation may also rest on runs that weren't added for it."]}}